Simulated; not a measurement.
{"property": "adsorption energy", "adsorbate": "Sr(C5Me5)2", "adsorbate_name": "bis(pentamethylcyclopentadienyl)strontium", "adsorbate_formula": "C20H30Sr", "surface": "bare Cu(111)", "series": ["Adsorption of Sr(C5Me5)2 on the metals, nitrides and oxides that meet in selective deposition, changing the surface"], "definition": "The energy of the slab with one adsorbate, less those of the relaxed clean slab and the free adsorbate, so that a negative one means binding. It has no zero-point, thermal or spin–orbit term.", "method": "Plane-wave PAW DFT, with a dipole correction and Gaussian smearing of 0.2 eV, extrapolated to none. r²SCAN+rVV10 relaxed the slabs at a cutoff of 570 eV with a shifted 2×2 mesh, and their energies are single points with a shifted 3×3 mesh. rev-vdW-DF2 and vdW-DF2 each relaxed the lowest structure and its references again, with no search of its own (so a looser form may be lower in it) and with the slab scaled to its own lattice, at 510 eV (570 for vdW-DF2). The free adsorbate is in a box, at Γ with 0.01 eV of smearing, relaxed from a conformer that the learned potential OrbMol chose. The DFT code's cutoffs are the middle of a smooth edge, and its single points have its search for lower electronic states. The slab's runs have no spin.", "slab": "The slab was cut from the bulk crystal, with 4 atomic layers. The lowest 2 are held at the bulk's places. Its pattern was then repeated in a wider cell. Its cell has 108 Cu, and one adsorbate on one side, which is 0.67 per nm².", "search": "The learned potential PET-MAD with D3 and another learned potential proposed poses from 240 starts and 48 further moves. DFT took a few steps in 14 trials, and went on to relax 3. The search was for the whole molecule, and didn't look for its reactions, whose products may lie much lower. A further search with PET-MAD, from 80 more starts, let the molecule's ligands slip on its metal, and DFT's trials include its best whole poses. Starts were put in contact, so a barrier may lie between the gas and a structure here.", "known_errors": "Against 16 measured energies of NH₃ and small organic molecules on Cu, Ag, Au and Pt, r²SCAN+rVV10 failed our check. It missed them by 0.22 eV on average (31% of their mean), always binding too strongly, and changes between like cases by 0.22 eV (42%). The other methods' errors in the energies were 11% in rev-vdW-DF2, 34% in vdW-DF2 and 55% in RPBE (4 cases). None of those adsorbates had Sr. Against the RPA on its own structures, on Cu, Ru, Mo and TiN, r²SCAN+rVV10 bound molecules more strongly by 0.42 eV on average (44%, in 38 cases), and atoms and radicals by 0.45 eV (12%, in 17). rev-vdW-DF2 did so by 21% and 13%. In 70 random cases, two searches that were at least as thorough as this one differed by over 0.05 eV in five (by up to 1.2 eV, or about 50%), and in a sixth only one of them found a minimum with the molecule whole. So a lower structure is missed in a few per cent or more. In 25 cases, 1.3 to 2 times the area moved the energy by 0.02 eV on average (1%), and 0.19 at most. On ten metallic faces two more held layers moved CO's and O's energies by 0.06 eV on average (2%), and by 0.13 at most.", "adsorption_energy_eV": {"r²SCAN+rVV10": -1.57, "rev-vdW-DF2": -1.19, "vdW-DF2": -0.87}, "agreement": "The 3 functionals agree on the sign. They span 0.70 eV, or 45% of r²SCAN+rVV10's value.", "log10_of_the_desorption_rate_per_s": {"about": "Only an estimate, which takes the binding energy for the barrier. Its prefactor of 1e16 per second is assumed, and could be off by two or three powers of ten. Each 0.1 eV of error in the energy is about another, and r²SCAN+rVV10 mostly binds too strongly, so the true rate is probably higher, and may lie outside the range. A reaction may come first.", "150 °C": {"r²SCAN+rVV10": -3, "range_over_the_functionals": [-3, 6]}, "300 °C": {"r²SCAN+rVV10": 2, "range_over_the_functionals": [2, 8]}}, "in_r²SCAN+rVV10": {"geometry": {"about": "A bond here is a distance within 0.4 Å of the sum of two covalent radii, or 0.3 Å with H, and a partial one within about 0.7 Å.", "binding": "Its C is near enough to the surface's Cu for a long or partial bond.", "bonds_to_the_surface": {"adsorbate C (which had bonds to 3 C and 1 Sr) to surface Cu": {"ang": [2.54], "bond_index_ICOBI": [0.07]}}, "height_of_its_lowest_C_over_the_outermost_Cu_ang": 2.67, "its_most_changed_bonds_free_and_adsorbed_ang": {"Sr–C": [[2.763, 2.693], [2.759, 2.7], [2.758, 2.813], [2.757, 2.788]], "C–H": [[1.093, 1.116], [1.093, 1.11], [1.091, 1.101], [1.093, 1.102]], "C–C": [[1.421, 1.438], [1.421, 1.436], [1.421, 1.429], [1.498, 1.502]]}, "largest_move_in_the_slab_but_for_H_ang": {"Cu": 0.13}, "shortest_distance_to_its_periodic_images_ang": 6.58}, "parts_of_the_energy_eV": {"straining_the_slab": 0.06, "straining_the_adsorbate": 0.27, "joining_the_two_in_those_shapes": -1.9}, "rVV10's_term_within_the_whole_eV": -1.01, "bader_charges_e": {"net_on_the_adsorbate's_atoms": 0.06, "at_its_closest_bonds_before_and_after": {"adsorbate C (which had bonds to 3 C and 1 Sr)": [-0.15, -0.18], "surface Cu": [-0.03, 0.08]}}, "dipole_of_the_free_adsorbate_debye": 2.57, "work_function_clean_and_covered_eV": [4.94, 3.71], "d_band_centre_of_the_clean_site_from_the_fermi_level_eV": {"Cu": -2.6}, "structure": {"about": "In Å, from the slab's nearest atom, with z along the outward normal.", "cell_ang": [[13.081, 0.0, 0.0], [-6.541, 11.329, 0.0], [0.0, 0.0, 30.0]], "adsorbate": ["Sr -1.82 2.17 5.27", "C -4.15 3.00 3.05", "C -2.70 2.74 2.78", "C -1.65 3.68 2.93", "C -1.80 5.15 3.19", "C -0.41 2.97 2.96", "C 0.92 3.62 3.18", "C -0.69 1.59 2.83", "C 0.26 0.45 3.05", "C -2.11 1.43 2.70", "C -2.85 0.17 3.05", "H -4.44 4.03 2.82", "H -4.81 2.34 2.47", "H -4.43 2.83 4.11", "H -1.76 5.40 4.26", "H -0.99 5.72 2.72", "H -2.74 5.55 2.79", "H 1.09 4.43 2.47", "H 1.74 2.91 3.05", "H 1.01 4.05 4.18", "H 1.30 0.75 2.89", "H 0.19 0.04 4.07", "H 0.06 -0.39 2.38", "H -3.86 0.15 2.65", "H -2.95 0.00 4.15", "H -2.33 -0.73 2.67", "C 0.50 4.43 7.11", "C -0.19 3.11 7.27", "C 0.34 1.84 6.94", "C 1.71 1.57 6.39", "C -0.61 0.85 7.34", "C -0.42 -0.63 7.26", "C -1.72 1.52 7.92", "C -2.91 0.86 8.55", "C -1.46 2.92 7.88", "C -2.33 4.00 8.44", "H 1.41 4.34 6.52", "H 0.80 4.84 8.08", "H -0.12 5.19 6.64", "H 2.47 1.58 7.18", "H 2.01 2.31 5.64", "H 1.77 0.59 5.91", "H 0.23 -0.93 6.44", "H -1.37 -1.16 7.13", "H 0.03 -1.04 8.17", "H -3.79 1.50 8.53", "H -3.17 -0.08 8.07", "H -2.73 0.62 9.61", "H -2.08 4.22 9.49", "H -2.22 4.94 7.89", "H -3.39 3.74 8.42"], "nearest_atoms_of_the_slab": ["Cu 0.00 0.00 0.00", "Cu -4.39 2.54 0.00", "Cu -2.19 1.27 0.16", "Cu -4.39 0.01 0.01", "Cu -2.19 -1.26 0.01", "Cu 2.19 3.80 0.02", "Cu 0.00 5.07 0.01", "Cu -2.19 3.81 0.07", "Cu -2.19 6.33 0.02", "Cu 0.01 2.54 0.05", "Cu -4.38 5.07 0.01", "Cu 2.19 1.28 0.01", "Cu -0.01 -2.50 0.03", "Cu -6.56 1.27 0.03", "Cu 2.17 6.32 0.03", "Cu 2.18 -1.24 0.02", "Cu -6.56 3.80 0.02", "Cu -0.01 7.58 0.03", "Cu -4.37 -2.50 0.03", "Cu -4.37 7.57 0.03"]}}, "as_the_other_functionals_relaxed_it": {"rev-vdW-DF2": {"lattice_longer_by_percent": 1.3, "distance_from_its_C_to_Cu_ang": 2.71}, "vdW-DF2": {"lattice_longer_by_percent": 5.4, "binding": "No atom of it is within bonding distance of the surface, and it has no ordinary hydrogen bond.", "distance_from_its_H_to_Cu_ang": 2.61}}, "orbital_levels_from_the_vacuum_eV": {"about": "An empty level within 1.2 eV of the vacuum is left out.", "r²SCAN+rVV10": {"free_adsorbate": {"highest_filled": -4.33, "lowest_empty": -1.28}}}, "runs_below": "They are those on the slab with its adsorbate, and any that ran out of memory. The references' had like inputs, and are left out with their warnings. The first steps were stopped after six on purpose, which the DFT code can call a failure.", "run_times": ["relaxations with a learned potential, and not DFT (159 atoms): 48 s on one shared H100.", "search for poses with the learned potential PET-MAD-S 1.6.0 and D3, 2 runs (159 atoms): 2,237 to 3,282 s each on 16 vCPUs (AMD EPYC, Intel Xeon).", "r²SCAN+rVV10 first steps from several poses in the DFT code, 4 runs (159 atoms): 1,325 to 6,373 s each on 8 vCPUs (AMD EPYC, Intel Xeon).", "r²SCAN+rVV10 relaxation, 3 runs (159 atoms): 989 to 2,028 s each on 8 vCPUs (AMD EPYC, Intel Xeon).", "r²SCAN+rVV10 single point (159 atoms): 1,181 s on 16 vCPUs (AMD EPYC).", "rev-vdW-DF2 relaxation (159 atoms): 1,120 s on 8 vCPUs (Intel Xeon).", "rev-vdW-DF2 single point (159 atoms): 129 s on 32 vCPUs (Intel Xeon).", "run in the DFT code that needed more memory: 246 s on 8 vCPUs (Intel Xeon).", "vdW-DF2 relaxation (159 atoms): 483 s on 16 vCPUs (AMD EPYC).", "vdW-DF2 single point (159 atoms): 122 s on 32 vCPUs (AMD EPYC)."]}